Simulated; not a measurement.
{"film": "RuAl", "face": "RuAl(110)", "precursor": "Ru(acac)2(CO)2", "co_reactants": ["Al(N(CH3)2)3", "H2"], "abbreviations": {"Hacac": "acetylacetone (enol), C5H8O2", "acac": "acetylacetonate, C5H7O2"}, "about": "A calculated cycle of thermal atomic layer deposition (ALD), in growth on one face of the film itself, so it says nothing of nucleation on another material. Its values are calculated, and use a measurement only where they say so. The precursor and the process may never have been tried, and volatility wasn't calculated. * marks an adsorbed species, (g) a gas and (s) a solid. Formulas show which atoms are joined, and no multiple bonds.", "caveat": "In rev-vdW-DF2's tests of this slab with Cl, CO and an adatom, a finer k-mesh than the energies' moved an energy of adsorption by up to 0.007 eV (0.4%), a wider cell (where the site was the same) by 0.01 eV (0.6%), and more held layers by 0.05 eV (2.7%), where the percentages are of those energies' mean size. The clean slab has no moment in rev-vdW-DF2, but r²SCAN+rVV10 has a magnetic state that is 1 meV an atom lower, which isn't used.", "series": ["Thermal ALD on RuAl(110) with Al(N(CH3)2)3 and then H2, in which the metal's precursor changes", "Thermal ALD on RuAl(110) from Ru(acac)2(CO)2, in which the co-reactant changes", "Thermal ALD from Ru(acac)2(CO)2 and Al(N(CH3)2)3 and then H2, in which the film or its face changes"], "conditions": "Ru(acac)2(CO)2 at 10 Pa for 2 s, then Al(N(CH3)2)3 at 100 Pa for 10 s, then H2 at 100 Pa for 10 s, each followed by 5 s in vacuum. Single Al(N(CH3)2)3 units are in equilibrium with larger molecules, which are taken to land as such units with no barrier.", "method": {"slab": "The slab was cut from the crystal at rev-vdW-DF2's lattice (a = 2.993 Å), and is 6.3 Å thick, with its lowest 50% of atoms held and Al and Ru outermost. In rev-vdW-DF2 its surface energy is 42% above that of the lowest face that was tried, (100), at chemical potentials midway between those of the film's equilibria with its two neighbouring solids.", "dft": "Plane-wave PAW DFT in our DFT code. Each adsorbed fragment and each step was calculated alone on a slab about 11 to 14 Å wide. Learned potentials proposed poses and paths, and rev-vdW-DF2 gave the structures and the adsorbates' harmonic vibrations. r²SCAN+rVV10, optB88-vdW and RPBE are single points on those. optB88-vdW is close kin to rev-vdW-DF2, so their agreement shows little. RPBE has no dispersion, and can leave a molecule unbound on those structures, which acts as a false barrier to its landing, so its kinetics means little for bulky precursors. r²SCAN+rVV10 would make this slab a magnet, so for states with a moment it ran without spin, and rev-vdW-DF2's change with spin was added. ", "network": "The steps were listed by rule: the loss of each ligand, the scissions of small fragments, chosen transfers of H and of ligands, and the ways to volatile products. A step outside that list may be faster. A metal complex or silane that any of our cycles doses is taken only in the pose in which it lands, even where a step makes it on the face. Some have a form that is lower by 0.2 to about 2 eV, so such a step can be far too slow. A larger ligand breaks down only by the one or two routes that a rough search with the learned potential PET-MAD found easiest, and takes H in one order. That choice matters: for one Ru precursor, adding other cycles' carbon fragments cut the growth 7 to 600 times, and the precursor's own deposition thousands of times. The co-reactant by itself runs on all this cycle's steps, which depend on the precursor's ligands, so its own deposit, and whether growth counts as self-limited, can differ greatly between cycles on one face.", "rates": "Harmonic transition-state theory, on the adsorbates' own modes less a saddle's lowest, with those under 50 cm⁻¹ raised to that, and ideal gases with their full entropy. There's no tunnelling, and equivalent paths count once. Diffusion and a molecule's landing in its adsorbed state are assumed to have no barrier. An atom joins or leaves a solid, with no barrier, as a bare adatom. On a flat face a lone one usually lies well above the solid, so the last ligand may leave more easily at a real step or island. A metal atom can also do so with one of the face's O, as at a kink, and in a further run with one halogen. Either can give etching, which may or may not be real. Where DFT's layers of a compound film's own elements, or of Al or Zn, gather into islands, atoms also pass straight between those and the solids, which can speed etching as well as growth, though a step's values are a lone adatom's. Other atoms first have to leave theirs.", "simulation": "Our own mean-field rate equations, with 15 sites a nm² and nothing fitted to measurements, ran from the clean face for up to 100 cycles. Residues can go on building up for thousands, so even a growth that isn't marked as still changing may later fall, or stop. By-products never return, one with a metal, Si or B but no C or H leaves no faster than its vapour pressure in that functional allows (where it isn't also a reactant, and the calculated solids and 100 Pa of O2 can make it up; RPBE's is often many powers of ten above the others', and can give false etching), and the face keeps its structure. In a cycle, residues stay on top and block the face, and a solid that their chemical potentials favour is only noted. The precursor was also run by itself, on the steps that all its cycles on this face share, and once more with its metal's carbides, nitrides, oxides and phosphides free to grow and one atomic layer of the film within reach. Any carbon of its own can also become graphite, with no barrier, in a third such run, and in no other. In those three its own O, and its N except on a nitride, are crowded as its other fragments are. No other solid has a surface of its own, so the model can miss the growth of an oxide that ends a real window. The cycles ended sooner only where they repeated exactly, or were very slow to integrate. Any others are marked as still changing if their deposit varied by over 5% plus 0.005 atoms a nm² in the last 30, unless they swing. A swing's mean can depend on the time steps. The metal and each calculated compound of the film's two elements can grow, with no barrier to nucleation or to mixing, though a bare metal atom reaches a compound only through its pure solid, and one atomic layer of the earlier film can react in each cycle, or in the whole of a reactant's run by itself. Many windows rest on that depth. Bare foreign adatoms that are under 1e-20 a site name no solid, unless the face also holds islands of them, or bare carbon chains.", "crowding": "A fragment's binding weakens as in DFT's layers of it, or of one with the same two or more atoms other than H, and steeply beyond the densest, which a small cell can make too sharp for a large ligand. Any other, and NH3, is raised by the layer's spreading pressure times its van der Waals footprint, and if it's volatile by at most its binding. Any attraction in DFT's layers is left out, unless single atoms gather into islands. A gas with a calculated vapour pressure counts as volatile above 1e-4 Pa, a sharp switch that can itself start or stop the growth. Only this cycle's own layers lend their curves, so another cycle on this face may crowd the same fragment differently. A molecule that may lie on top of the layer takes almost no room, so one that evaporates slowly can pile up past a layer. A metal complex's saddle is raised as its reactants are, and any other by the mean of its two sides. There are no hydrogen bonds between unlike species, so NH3 and H2O are hindered too much. In 5678 of our rev-vdW-DF2 calculations of a fragment or a saddle in a layer of another, made after this rule was chosen, the mean rise was 0.52 eV, and 0.80 eV by this rule, whose mean error was 0.50 eV (77% of the rises' mean size). 40% of those layers were of O, CO, Cl or F, and 75% on pure metals. A full layer can jam, since a step's products need their whole size in it, which can give a false lack of growth. Growth can be very sensitive to those sizes: making one residue 7% smaller cut one cycle's a hundredfold, and giving fragments that differ only in H their own sizes, in place of one, moved some onsets by over 200 K, in several functionals alike. The model also assumes that H crowds only H, that bare metal atoms crowd only each other, that a co-reactant's own O, N, halogen, Si, B, Al or Zn species crowd only each other (but for O beside a halide or oxide precursor), and that all the rest crowd each other. In DFT's layers those groups do crowd each other. The assumption stands in for a real layer's defects and for reactions on top of it, so the groups' amounts can add up to more than a real face holds. One further run has a single group. Where a layer was calculated in two cells, and its lone fragment binds more strongly in the wider one than in the narrower, that gain is left out, as is any smaller repulsion."}, "checks_against_measurements": ["This model missed our pass mark against published processes (70% of each outcome right, and temperatures within 50 K, better than guessing their median and 75% in order). So did an earlier version, whose cases guided its changes. It ran at its own doses, on flat faces, and is fitted to no case, but wasn't built blind to any. Growth counted, self-limited or not, at any temperature that the paper tried, unless one foreign solid stayed favoured. The figures are rev-vdW-DF2's. Its new cases are too few for a pass. Of 6 processes that grew the metal, it grew it in 3, but all of those are just old cases with one more dose. In 6 that grew an oxide or a nitride, it grew no metal, but nothing else either. For 7 precursors, its temperatures of decomposition were a mean 219 K from the published ones (42% of the absolute temperature; +162 K with its sign), or 120 K (23%; +40 K) if their carbon can become graphite, against 85 K for guessing their median. Many of the published ones are only upper bounds, and one is disputed. On the old cases, which are no test of the changes, it grew the metal in 19 of the 24 that did (RPBE in 4, and rev-vdW-DF2 in 2 if every adsorbate crowds every other), and wrongly in 3 of the 11 that didn't. It was off by 78 K (16%; +58 K) in 18 lowest reported temperatures of growth, against 47 K for guessing, and by 267 K (50%; +255 K) in 8 of decomposition, or 126 K (24%; +37 K) with graphite, against 86 K. Temperatures outside 50 to 650 °C count as those ends, and without graphite 9 of the 15 precursors didn't decompose below 650 °C. Most of the processes that grew the metal burn the ligands of Ru, Rh or Ir, and none confirms the model's growth from a chloride, or of a silicide or an aluminide.", "The model also missed our pass mark on published processes for Co, Cu, Ni, Pt, W and four nitrides, with no silicide or aluminide among them. They were listed beforehand, but the model was then changed after runs on closely related cycles, and a few weren't calculated. In rev-vdW-DF2 it grew the metal in 13 of 15 that did (7 if every adsorbate crowds every other, and 4 in RPBE), though two of those were only a Cu precursor's own decomposition. The count stayed at 13 until more of nitrogen's steps were added, which made it 14, but that came after these results had been seen, so the gain is no test. It grew the metal in just 2 of 12 more that had been set aside as poorer tests. It grew a conducting nitride in 2 of 10 that did, and only from 450 °C. Of 28 that gave an oxide, another nitride or nothing, it wrongly grew the conductor in 11 (4 with that crowding), and nothing in 14. With O₂ or O₃ as the only co-reactant, all 12 processes of Co, Cu, Ni and W really gave oxides, but it gave the metal in 7. It was off by a mean 122 K (23% of the absolute temperature; +89 K with its sign) in 11 lowest reported temperatures of growth, most of all on the nitrides, against 79 K for guessing their median. In 11 temperatures of decomposition, many only bounds and none on Cu or Ni, it was off by 264 K (51%; +264 K), or 135 K (26%; +84 K) with graphite, against 66 K. Those figures count as 650 °C the 2 that didn't grow below that, and the 7 that didn't decompose (1 with graphite).", "Against the tabulated enthalpies of 26 whole reactions of 12 precursors (halides, carbonyls and RuO₄), for each molecule of precursor, the mean absolute error was 1.57 eV (47% of the mean size) in rev-vdW-DF2, 1.59 (47%) in r²SCAN+rVV10, 1.94 (57%) in optB88-vdW and 1.76 (52%) in RPBE. Every one was too far uphill in every method, so the methods' spread doesn't show this error. VASP repeated three of them in all but RPBE, and was a further 0.05 to 0.36 eV uphill (2% to 13% of the error). In rev-vdW-DF2, 93 differences between them of over 0.3 eV (5.1 on average) were 15% off, and 95% had the right sign. So rev-vdW-DF2 missed our pass mark (0.5 eV and 15%). For 3 that burn two precursors' ligands, the mean absolute error was 5.53 eV (8.9% of the mean size) in rev-vdW-DF2, 4.46 (7.1%) in r²SCAN+rVV10, 5.67 (9.1%) in optB88-vdW and 4.88 (7.8%) in RPBE. So rev-vdW-DF2 missed our pass mark (the same).", "Against 15 barriers of small molecules on Ru, Rh, Ir and NiAl, derived from measurements (three are those of functionals that match molecular beams, one of them RPBE), the mean absolute error was 0.41 eV (46% of the mean size) in rev-vdW-DF2, 0.50 (55%) in r²SCAN+rVV10, 0.35 (39%) in optB88-vdW and 0.16 (18%) in RPBE. On average rev-vdW-DF2 put the 7 from the gas 0.56 eV (77%) too low, the 5 splittings on the surface 0.29 eV (31%) too low and the 3 recombinations 0.28 eV (22%) too high. In rev-vdW-DF2, 29 differences between them of over 0.2 eV (0.87 on average) were 58% off, and 86% had the right sign. So rev-vdW-DF2 missed our pass mark (0.2 eV and 25%, with differences under 50% off and 85% right in sign). RPBE met it. Trends between faces are barely tested. No measured case had a halogen, a precursor or a large ligand, or was on Mo or a silicide.", "Against 9 binding energies of H, O and small molecules on Ru, Rh and Ir, derived from measurements, the mean absolute error was 0.33 eV (29% of the mean size) in rev-vdW-DF2, 0.49 (43%) in r²SCAN+rVV10, 0.33 (29%) in optB88-vdW and 0.29 (25%) in RPBE. In rev-vdW-DF2, all of them were too strong. RPBE's error is mostly that of NH₃ and two alkanes, which it binds too weakly or not at all. In rev-vdW-DF2, 7 differences between them of over 0.2 eV (0.61 on average) were 25% off, and 100% had the right sign. So rev-vdW-DF2 missed our pass mark (0.2 eV and 25%, with differences under 50% off and 85% right in sign). Trends between faces are barely tested. No measured case had a halogen, a precursor or a large ligand, or was on Mo or a compound."], "this_network": {"fragments": 140, "steps": {"with a saddle": 196, "with no saddle on their lowest proposed path": 2, "with an estimated top": 3, "dropped, since a fragment of theirs falls apart by itself": 1}, "layers": 20}, "how_steps_are_given": "Each functional's list is the reaction energy and the barrier (electronic, in eV), and log10 of the rate constant per second at 200, 300 and 400 °C. All are for the bare face, and count from reactants that lie apart, so crowding changes them. A rate is the constant times each reactant's coverage, and a landing's is for one site at its dose's pressure. The bonds and the prefactor are rev-vdW-DF2's, and the prefactor goes with the electronic barrier at 300 °C. The lists of fastest steps rank only scissions, chosen transfers and desorption, and not additions or most other reverse steps, which may be faster.", "cycle": {"simulation": "rev-vdW-DF2's at 350 °C", "outcome": "self-limited growth, with solid AlN favoured", "its last cycle's balance for each Ru atom, to two figures, without traces but with side reactions, which an endless supply of gas can make huge": "Ru(acac)2(CO)2(g) + 0.52 [Al(N(CH3)2)3]2(g) + 0.071 Al(N(CH3)2)3(g) → 0.093 Ru2Al3(s) + 0.018 RuAl2(s) + 0.8 RuAl(s) + 0.62 CH3CHCH2(g) + 0.096 HN(CH3)2(g) + 0.27 CH3NCH2(g) + 1.2 C2H4(g) + 3 HCN(g) + 5.9 CO(g) + 0.85 H2(g) + 4.7 CH4(g)", "route": "One closed route along that cycle's net flows, for one unit of RuAl. Others run beside it, so its net reaction needn't be the balance. On balance this route takes up no H2.", "net": {"reaction": "Ru(acac)2(CO)2(g) + 1/2 [Al(N(CH3)2)3]2(g) → RuAl(s) + 7/4 C2H4(g) + 3 HCN(g) + 6 CO(g) + 11/2 CH4(g)", "electronic energy, and free energy at 200, 300 and 400 °C with each gas at 1 bar, in eV": {"rev-vdW-DF2": [10.57, -1.49, -3.74, -5.96], "r²SCAN+rVV10": [11.5, -0.57, -2.81, -5.04], "optB88-vdW": [10.44, -1.62, -3.87, -6.09], "RPBE": [6.4, -5.66, -7.91, -10.13]}, "agreement": "The functionals agree on the sign at 300 °C, where they differ by up to 5.10 eV, or 111% of its mean size.", "by_other_methods": {"about": "Enthalpy at 298 K, partly from measurement. The gases and the solid's free atoms are in each method, in Gaussians, with rev-vdW-DF2's vibrations. The atoms condense by their elements' measured enthalpies of sublimation (CRC Handbook, 2000), and a compound forms from its elements in rev-vdW-DF2. It has no spin–orbit coupling, whose lowering of a heavy atom would put deposition further downhill. No rate or simulation uses it. Against the tabulated enthalpies of 12 reductions of gaseous halides and oxides by H₂, the mean absolute error was 0.46 eV (20% of the mean size) in ωB97M-V, 0.55 (23%) in ωB97M(2) and 0.35 (15%) in CCSD(T). So ωB97M-V missed our pass mark (0.5 eV and 15%). On the 26 reactions by which the slabs' methods were checked, the mean absolute error was 0.72 eV (21% of the mean size) in ωB97M-V, 0.85 (25%) in ωB97M(2) and 0.32 (9.4%) in CCSD(T). On the 3 that burn ligands, the mean absolute error was 1.68 eV (2.7% of the mean size) in ωB97M-V, 1.68 (2.7%) in ωB97M(2) and 0.32 (2.1%) in CCSD(T) (on the 1 that gave a value). No scored case had Rh or Ir.", "enthalpy_at_25_°C_eV": {"ωB97M-V": 6.87, "ωB97M(2)": 7.08}}}, "doses": [{"dose": "Ru(acac)2(CO)2", "sum": "Ru(acac)2(CO)2(g) + Al* → RuAl(s) + 3/2 CCCC* + 6 CO(g) + 7 H2(g)", "steps": [{"step": "Ru(acac)2(CO)2(g) → Ru(acac)2(CO)2*", "rev-vdW-DF2": [-3.11, 0.0, 3.6, 3.6, 3.6], "r²SCAN+rVV10": [-3.69, 0.0, 3.6, 3.6, 3.6], "optB88-vdW": [-3.01, 0.0, 3.6, 3.6, 3.6], "RPBE": [0.2, 0.2, -6.9, -6.7, -6.5]}, {"step": "Ru(acac)2(CO)2* → Ru(CH3C(O)CHC(CH2)O)(acac)(CO)2* + H*", "rev-vdW-DF2": [-1.2, 0.06, 13.0, 13.1, 13.1], "r²SCAN+rVV10": [-1.36, 0.06, 13.0, 13.1, 13.1], "optB88-vdW": [-1.04, 0.09, 12.7, 12.8, 12.9], "RPBE": [-0.33, 0.11, 12.5, 12.6, 12.7], "bonds_at_the_saddle": "C–H 1.45 Å", "log10_prefactor": 13.6}, {"step": "Ru(CH3C(O)CHC(CH2)O)(acac)(CO)2* → Ru(acac)(CO)2* + CH3C(O)CHC(CH2)O*", "rev-vdW-DF2": [-0.6, 0.62, 8.2, 9.3, 10.2], "r²SCAN+rVV10": [-0.4, 0.71, 7.1, 8.5, 9.4], "optB88-vdW": [-0.58, 0.51, 9.3, 10.3, 11.0], "RPBE": [-1.09, 0.0, 13.0, 13.1, 13.1], "bonds_at_the_saddle": "Ru–O 2.67 Å", "log10_prefactor": 14.7}, {"step": "Ru(acac)(CO)2* → Ru(acac)(CO)* + CO*", "rev-vdW-DF2": [-0.36, 0.54, 6.6, 7.5, 8.2], "r²SCAN+rVV10": [-0.49, 0.24, 9.7, 10.1, 10.4], "optB88-vdW": [-0.29, 0.59, 6.1, 7.1, 7.8], "RPBE": [-0.17, 0.91, 2.6, 4.3, 5.4], "bonds_at_the_saddle": "Ru–O 2.69 Å", "log10_prefactor": 12.3}, {"step": "Ru(acac)(CO)* → Ru(acac)* + CO*", "rev-vdW-DF2": [-0.03, 0.52, 7.8, 8.9, 9.6], "r²SCAN+rVV10": [0.06, 0.59, 7.1, 8.2, 9.1], "optB88-vdW": [-0.08, 0.5, 8.0, 9.0, 9.7], "RPBE": [-0.27, 0.4, 9.1, 9.9, 10.5], "bonds_at_the_saddle": "Ru–C 2.95 Å", "log10_prefactor": 13.4}, {"step": "Ru(acac)* → Ru(CH3C(O)CHC(CH2)O)* + H*", "rev-vdW-DF2": [-0.5, 0.27, 11.1, 11.3, 11.5], "r²SCAN+rVV10": [-0.69, 0.17, 12.1, 12.1, 12.2], "optB88-vdW": [-0.34, 0.36, 10.1, 10.5, 10.8], "RPBE": [-0.29, 0.46, 9.0, 9.6, 10.0], "bonds_at_the_saddle": "C–H 1.44 Å", "log10_prefactor": 13.6}, {"step": "Ru(CH3C(O)CHC(CH2)O)* → Ru* + CH3C(O)CHC(CH2)O*", "rev-vdW-DF2": [0.28, 0.7, 5.6, 6.9, 7.9], "r²SCAN+rVV10": [0.34, 0.7, 5.5, 6.9, 7.8], "optB88-vdW": [0.21, 0.61, 6.5, 7.7, 8.5], "RPBE": [0.36, 0.79, 4.6, 6.1, 7.2], "bonds_at_the_saddle": "Ru–O 2.33 Å", "log10_prefactor": 13.1}, {"step": "CH3C(O)CHC(CH2)O* → CH2C(O)CHC(CH2)O* + H*", "times": "2", "rev-vdW-DF2": [-0.16, 0.41, 9.8, 10.3, 10.7], "r²SCAN+rVV10": [-0.25, 0.29, 11.1, 11.4, 11.6], "optB88-vdW": [-0.07, 0.53, 8.6, 9.3, 9.8], "RPBE": [0.04, 0.47, 9.2, 9.8, 10.2], "bonds_at_the_saddle": "C–H 1.42 Å", "log10_prefactor": 13.9}, {"step": "CH2C(O)CHC(CH2)O* → CH2C(O)CHC(CH)O* + H*", "times": "2", "rev-vdW-DF2": [-0.18, 0.29, 11.3, 11.6, 11.8], "r²SCAN+rVV10": [-0.35, 0.21, 12.2, 12.4, 12.5], "optB88-vdW": [-0.13, 0.35, 10.6, 11.1, 11.4], "RPBE": [-0.26, 0.22, 12.1, 12.3, 12.4], "bonds_at_the_saddle": "C–H 1.61 Å", "log10_prefactor": 14.2}, {"step": "CH2C(O)CHC(CH)O* → CH2CCHC(CH)O* + O*", "times": "2", "rev-vdW-DF2": [-0.4, 0.85, 4.6, 6.1, 7.1], "r²SCAN+rVV10": [-0.44, 0.8, 5.2, 6.5, 7.5], "optB88-vdW": [-0.42, 0.88, 4.3, 5.8, 6.9], "RPBE": [-0.23, 0.94, 3.6, 5.2, 6.4], "bonds_at_the_saddle": "C–O 1.91 Å", "log10_prefactor": 13.5}, {"step": "CH2CCHC(CH)O* → CH2CCHCO* + CH*", "times": "2", "rev-vdW-DF2": [-0.32, 0.49, 8.3, 9.2, 9.8], "r²SCAN+rVV10": [-0.53, 0.4, 9.3, 10.0, 10.5], "optB88-vdW": [-0.2, 0.56, 7.6, 8.6, 9.3], "RPBE": [-0.36, 0.5, 8.3, 9.1, 9.8], "bonds_at_the_saddle": "C–C 1.99 Å", "log10_prefactor": 13.5}, {"step": "CH2CCHCO* → CHCCHCO* + H*", "times": "2", "rev-vdW-DF2": [-0.62, 0.08, 13.0, 13.0, 13.1], "r²SCAN+rVV10": [-0.71, 0.07, 13.0, 13.1, 13.1], "optB88-vdW": [-0.58, 0.12, 12.5, 12.6, 12.7], "RPBE": [-0.58, 0.1, 12.7, 12.8, 12.9], "bonds_at_the_saddle": "C–H 1.47 Å", "log10_prefactor": 13.7}, {"step": "CHCCHCO* → CHCCH* + CO*", "times": "2", "rev-vdW-DF2": [-0.19, 0.71, 6.3, 7.6, 8.5], "r²SCAN+rVV10": [-0.2, 0.75, 5.9, 7.3, 8.2], "optB88-vdW": [-0.2, 0.71, 6.3, 7.6, 8.5], "RPBE": [-0.5, 0.47, 8.9, 9.7, 10.3], "bonds_at_the_saddle": "C–C 1.81 Å", "log10_prefactor": 13.9}, {"step": "CHCCH* → CHCC* + H*", "times": "2", "rev-vdW-DF2": [-0.28, 0.6, 8.1, 9.0, 9.7], "r²SCAN+rVV10": [-0.42, 0.56, 8.5, 9.4, 10.0], "optB88-vdW": [-0.26, 0.63, 7.8, 8.8, 9.5], "RPBE": [-0.22, 0.66, 7.4, 8.5, 9.3], "bonds_at_the_saddle": "C–H 1.53 Å", "log10_prefactor": 14.3}, {"step": "CHCC* → CCC* + H*", "times": "2", "rev-vdW-DF2": [0.17, 0.91, 4.9, 6.4, 7.4], "r²SCAN+rVV10": [0.06, 0.89, 5.1, 6.6, 7.6], "optB88-vdW": [0.23, 0.98, 4.1, 5.7, 6.9], "RPBE": [0.24, 0.98, 4.1, 5.8, 6.9], "bonds_at_the_saddle": "C–H 1.55 Å", "log10_prefactor": 14.4}, {"step": "CCC* → C2* + C*", "times": "1/2", "rev-vdW-DF2": [-0.3, 1.0, 2.8, 4.6, 5.9], "r²SCAN+rVV10": [-0.37, 1.02, 2.6, 4.4, 5.7], "optB88-vdW": [-0.32, 1.0, 2.7, 4.6, 5.9], "RPBE": [-0.2, 1.02, 2.6, 4.4, 5.7], "bonds_at_the_saddle": "C–C 1.98 Å", "log10_prefactor": 13.4}, {"step": "C2* → 2 C*", "times": "1/2", "rev-vdW-DF2": [-0.73, 1.11, 1.5, 3.5, 4.9], "r²SCAN+rVV10": [-0.88, 1.13, 1.3, 3.4, 4.8], "optB88-vdW": [-0.63, 1.2, 0.5, 2.7, 4.2], "RPBE": [-0.8, 1.32, -0.7, 1.7, 3.4], "bonds_at_the_saddle": "C–C 1.94 Å", "log10_prefactor": 13.3}, {"step": "CH* → C* + H*", "times": "2", "rev-vdW-DF2": [-0.02, 0.95, 4.3, 5.9, 7.0], "r²SCAN+rVV10": [-0.11, 0.96, 4.2, 5.8, 6.9], "optB88-vdW": [0.02, 1.0, 3.8, 5.5, 6.6], "RPBE": [0.03, 1.01, 3.7, 5.4, 6.6], "bonds_at_the_saddle": "C–H 1.61 Å", "log10_prefactor": 14.3}, {"step": "CCC* + C* → CCCC*", "times": "3/2", "rev-vdW-DF2": [0.07, 1.35, -1.5, 1.0, 2.8], "r²SCAN+rVV10": [0.18, 1.47, -2.8, 0.0, 1.9], "optB88-vdW": [0.06, 1.36, -1.6, 0.9, 2.7], "RPBE": [0.12, 1.35, -1.5, 1.0, 2.8], "bonds_at_the_saddle": "C–C 1.96 Å", "log10_prefactor": 12.9}, {"step": "C* + O* → CO*", "times": "2", "rev-vdW-DF2": [0.01, 1.74, -5.5, -2.3, 0.0], "r²SCAN+rVV10": [0.24, 1.99, -8.2, -4.5, -1.9], "optB88-vdW": [-0.01, 1.74, -5.5, -2.3, 0.0], "RPBE": [-0.45, 1.68, -4.8, -1.7, 0.5], "bonds_at_the_saddle": "C–O 1.71 Å", "log10_prefactor": 13.0}, {"step": "CO* → CO(g)", "times": "6", "rev-vdW-DF2": [2.26, 2.26, -7.7, -3.7, -0.9], "r²SCAN+rVV10": [2.42, 2.42, -9.4, -5.1, -2.1], "optB88-vdW": [2.2, 2.2, -7.1, -3.2, -0.5], "RPBE": [1.9, 1.9, -3.9, -0.5, 1.8], "log10_prefactor": 16.2}, {"step": "2 H* → H2*, with no saddle by assumption", "times": "7", "note": "Many starts of H2* fell apart as they relaxed on the learned potential PET-MAD, so the simulation lets it split and rejoin with no saddle, beside any path that has one. DFT didn't test that.", "reaction_energy_eV": {"rev-vdW-DF2": 0.52, "r²SCAN+rVV10": 0.66, "optB88-vdW": 0.5, "RPBE": 0.49}}, {"step": "H2* → H2(g)", "times": "7", "rev-vdW-DF2": [0.78, 0.78, 6.4, 7.8, 8.7], "r²SCAN+rVV10": [0.94, 0.94, 4.7, 6.4, 7.5], "optB88-vdW": [0.69, 0.69, 7.4, 8.6, 9.4], "RPBE": [0.56, 0.56, 8.7, 9.7, 10.4], "log10_prefactor": 14.7}, {"step": "Ru* → Ru(s)", "reaction_energy_eV": {"rev-vdW-DF2": -1.53, "r²SCAN+rVV10": -1.58, "optB88-vdW": -1.46, "RPBE": -1.42}}, {"step": "Ru(s) + Al* → RuAl(s)", "reaction_energy_eV": {"rev-vdW-DF2": -0.38, "r²SCAN+rVV10": -0.54, "optB88-vdW": -0.37, "RPBE": -0.63}}]}, {"dose": "Al(N(CH3)2)3", "sum": "1/2 [Al(N(CH3)2)3]2(g) → Al* + 3/4 CCCC* + 3 HCN(g) + 15/2 H2(g)", "steps": [{"step": "[Al(N(CH3)2)3]2(g) → 2 Al(N(CH3)2)3*", "times": "1/2", "rev-vdW-DF2": [-4.03, 0.0, 4.7, 4.6, 4.3], "r²SCAN+rVV10": [-4.52, 0.0, 4.7, 4.6, 4.5], "optB88-vdW": [-3.83, 0.0, 4.7, 4.6, 4.5], "RPBE": [-0.44, 0.0, -4.5, -6.8, -8.4]}, {"step": "Al(N(CH3)2)3* → Al(N(CH3)2)2* + N(CH3)2*", "rev-vdW-DF2": [0.28, 0.59, 7.0, 8.1, 8.9], "r²SCAN+rVV10": [0.33, 0.61, 6.7, 7.9, 8.8], "optB88-vdW": [0.34, 0.57, 7.2, 8.3, 9.1], "RPBE": [0.27, 0.41, 8.9, 9.7, 10.3], "bonds_at_the_saddle": "Al–N 2.25 Å", "log10_prefactor": 13.3}, {"step": "Al(N(CH3)2)2* → Al(N(CH3)2)* + N(CH3)2*", "rev-vdW-DF2": [0.24, 0.56, 8.0, 9.1, 9.9], "r²SCAN+rVV10": [0.25, 0.56, 8.0, 9.1, 10.0], "optB88-vdW": [0.25, 0.54, 8.3, 9.4, 10.2], "RPBE": [-0.16, 0.27, 11.1, 11.7, 12.2], "bonds_at_the_saddle": "Al–N 2.29 Å", "log10_prefactor": 14.1}, {"step": "Al(N(CH3)2)* → Al* + N(CH3)2*", "rev-vdW-DF2": [0.35, 0.77, 3.4, 4.8, 5.7], "r²SCAN+rVV10": [0.4, 0.84, 2.7, 4.2, 5.2], "optB88-vdW": [0.4, 0.81, 3.0, 4.4, 5.4], "RPBE": [1.04, 1.43, -3.6, -1.0, 0.8], "bonds_at_the_saddle": "Al–N 2.34 Å", "log10_prefactor": 11.5}, {"step": "N(CH3)2* → CH3NCH2* + H*", "times": "3", "rev-vdW-DF2": [-0.7, 0.27, 10.9, 11.3, 11.5], "r²SCAN+rVV10": [-0.88, 0.25, 11.2, 11.5, 11.7], "optB88-vdW": [-0.55, 0.36, 10.0, 10.5, 10.9], "RPBE": [-0.59, 0.33, 10.3, 10.7, 11.0], "bonds_at_the_saddle": "C–H 1.50 Å", "log10_prefactor": 13.7}, {"step": "CH3NCH2* → CH3NCH* + H*", "times": "3", "rev-vdW-DF2": [-0.57, 0.01, 13.0, 13.1, 13.1], "r²SCAN+rVV10": [-0.67, 0.01, 13.0, 13.1, 13.1], "optB88-vdW": [-0.56, 0.03, 13.0, 13.1, 13.1], "RPBE": [-0.56, 0.02, 13.0, 13.1, 13.1], "bonds_at_the_saddle": "C–H 1.42 Å", "log10_prefactor": 13.2}, {"step": "CH3NCH* → CH3NC* + H*", "times": "3", "rev-vdW-DF2": [-0.06, 0.69, 8.7, 9.8, 10.6], "r²SCAN+rVV10": [-0.14, 0.68, 8.8, 9.9, 10.6], "optB88-vdW": [0.0, 0.76, 8.0, 9.2, 10.1], "RPBE": [-0.23, 0.5, 10.8, 11.5, 12.0], "bonds_at_the_saddle": "C–H 1.41 Å", "log10_prefactor": 15.9}, {"step": "CH3NC* → CH2NC* + H*", "times": "3", "rev-vdW-DF2": [0.28, 0.94, 3.8, 5.2, 6.2], "r²SCAN+rVV10": [0.22, 0.96, 3.6, 5.0, 6.1], "optB88-vdW": [0.31, 0.99, 3.2, 4.7, 5.8], "RPBE": [0.29, 1.16, 1.4, 3.2, 4.5], "bonds_at_the_saddle": "C–H 1.75 Å", "log10_prefactor": 13.4}, {"step": "CH2NC* → CHNC* + H*", "times": "3", "rev-vdW-DF2": [-0.15, 0.51, 7.9, 8.6, 9.1], "r²SCAN+rVV10": [-0.3, 0.44, 8.7, 9.3, 9.7], "optB88-vdW": [-0.07, 0.59, 7.1, 8.0, 8.6], "RPBE": [0.07, 0.7, 5.9, 7.0, 7.7], "bonds_at_the_saddle": "C–H 1.46 Å", "log10_prefactor": 13.1}, {"step": "CHNC* → CN* + CH*", "times": "3", "rev-vdW-DF2": [-0.97, 0.36, 9.5, 10.1, 10.5], "r²SCAN+rVV10": [-1.2, 0.24, 10.8, 11.2, 11.4], "optB88-vdW": [-0.92, 0.4, 9.0, 9.7, 10.2], "RPBE": [-0.78, 0.48, 8.2, 9.0, 9.6], "bonds_at_the_saddle": "N–C 1.76 Å", "log10_prefactor": 13.2}, {"step": "CH* → C* + H*", "times": "9/4", "values": "as above"}, {"step": "CH* + C* → CHC*", "times": "3/4", "rev-vdW-DF2": [0.41, 1.58, -4.7, -1.8, 0.3], "r²SCAN+rVV10": [0.56, 1.72, -6.2, -3.0, -0.7], "optB88-vdW": [0.34, 1.54, -4.3, -1.4, 0.6], "RPBE": [0.44, 1.61, -5.0, -2.0, 0.1], "bonds_at_the_saddle": "C–C 2.04 Å", "log10_prefactor": 12.2}, {"step": "CHC* → C2* + H*", "times": "3/4", "rev-vdW-DF2": [0.3, 1.2, 2.0, 4.0, 5.5], "r²SCAN+rVV10": [0.21, 1.2, 2.0, 4.0, 5.5], "optB88-vdW": [0.31, 1.24, 1.6, 3.7, 5.2], "RPBE": [0.38, 1.21, 2.0, 4.0, 5.5], "bonds_at_the_saddle": "C–H 1.50 Å", "log10_prefactor": 14.6}, {"step": "CN* + H* → HCN*", "times": "3", "rev-vdW-DF2": [-0.16, 0.83, 4.6, 6.2, 7.3], "r²SCAN+rVV10": [-0.06, 0.96, 3.2, 5.0, 6.3], "optB88-vdW": [-0.17, 0.84, 4.5, 6.1, 7.2], "RPBE": [-0.11, 0.78, 5.1, 6.6, 7.6], "bonds_at_the_saddle": "C–H 1.40 Å", "log10_prefactor": 13.5}, {"step": "HCN* → HCN(g)", "times": "3", "rev-vdW-DF2": [2.29, 2.29, -6.7, -2.6, 0.3], "r²SCAN+rVV10": [2.58, 2.58, -9.9, -5.2, -1.9], "optB88-vdW": [2.16, 2.16, -5.3, -1.4, 1.3], "RPBE": [1.48, 1.48, 1.9, 4.6, 6.4], "log10_prefactor": 17.5}, {"step": "C2* + C* → CCC*", "times": "3/4", "rev-vdW-DF2": [0.3, 1.3, -0.9, 1.5, 3.2], "r²SCAN+rVV10": [0.37, 1.39, -1.9, 0.7, 2.5], "optB88-vdW": [0.32, 1.32, -1.2, 1.3, 3.0], "RPBE": [0.2, 1.22, -0.1, 2.1, 3.7], "bonds_at_the_saddle": "C–C 1.98 Å", "log10_prefactor": 12.9}, {"step": "CCC* + C* → CCCC*", "times": "3/4", "values": "as above"}, {"step": "2 H* → H2*, with no saddle by assumption", "times": "15/2", "values": "as above"}, {"step": "H2* → H2(g)", "times": "15/2", "values": "as above"}]}, {"dose": "H2", "sum": "9/4 CCCC* + 29/2 H2(g) → 7/4 C2H4(g) + 11/2 CH4(g)", "steps": [{"step": "CCCC* → CCC* + C*", "times": "9/4", "rev-vdW-DF2": [-0.07, 1.28, 0.2, 2.5, 4.1], "r²SCAN+rVV10": [-0.18, 1.29, 0.1, 2.4, 4.1], "optB88-vdW": [-0.06, 1.31, -0.1, 2.2, 3.9], "RPBE": [-0.12, 1.23, 0.7, 2.9, 4.5], "bonds_at_the_saddle": "C–C 1.96 Å", "log10_prefactor": 13.7}, {"step": "CCC* → C2* + C*", "times": "9/4", "values": "as above"}, {"step": "H2(g) → H2*", "times": "29/2", "rev-vdW-DF2": [-0.78, 0.0, 5.8, 5.7, 5.7], "r²SCAN+rVV10": [-0.94, 0.0, 5.8, 5.7, 5.7], "optB88-vdW": [-0.69, 0.0, 5.8, 5.7, 5.7], "RPBE": [-0.56, 0.0, 5.8, 5.7, 5.7]}, {"step": "H2* → 2 H*, with no saddle by assumption", "times": "29/2", "note": "Many starts of H2* fell apart as they relaxed on the learned potential PET-MAD, so the simulation lets it split and rejoin with no saddle, beside any path that has one. DFT didn't test that.", "reaction_energy_eV": {"rev-vdW-DF2": -0.52, "r²SCAN+rVV10": -0.66, "optB88-vdW": -0.5, "RPBE": -0.49}}, {"step": "C2* + H* → CHC*", "times": "9/4", "rev-vdW-DF2": [-0.3, 0.9, 4.0, 5.7, 6.9], "r²SCAN+rVV10": [-0.21, 0.99, 3.1, 4.9, 6.2], "optB88-vdW": [-0.31, 0.93, 3.7, 5.5, 6.7], "RPBE": [-0.38, 0.82, 4.9, 6.4, 7.5], "bonds_at_the_saddle": "C–H 1.50 Å", "log10_prefactor": 13.6}, {"step": "CHC* + H* → C2H2*", "times": "1/2", "rev-vdW-DF2": [-0.31, 0.96, 3.9, 5.7, 6.9], "r²SCAN+rVV10": [-0.24, 1.09, 2.5, 4.5, 6.0], "optB88-vdW": [-0.33, 0.98, 3.7, 5.5, 6.8], "RPBE": [-0.37, 0.88, 4.7, 6.3, 7.5], "bonds_at_the_saddle": "C–H 1.53 Å", "log10_prefactor": 14.1}, {"step": "C2H2* → 2 CH*", "times": "1/2", "rev-vdW-DF2": [-0.08, 1.3, -0.2, 2.2, 3.8], "r²SCAN+rVV10": [-0.22, 1.3, -0.1, 2.2, 3.9], "optB88-vdW": [-0.03, 1.3, -0.2, 2.2, 3.8], "RPBE": [-0.1, 1.32, -0.3, 2.0, 3.7], "bonds_at_the_saddle": "C–C 2.08 Å", "log10_prefactor": 13.6}, {"step": "CHC* + H* → CH2C*", "times": "7/4", "rev-vdW-DF2": [0.1, 0.86, 5.0, 6.6, 7.7], "r²SCAN+rVV10": [0.23, 0.99, 3.6, 5.5, 6.8], "optB88-vdW": [0.06, 0.86, 5.0, 6.6, 7.8], "RPBE": [-0.09, 0.69, 6.8, 8.1, 9.0], "bonds_at_the_saddle": "C–H 1.54 Å", "log10_prefactor": 14.2}, {"step": "CH2C* + H* → CH2CH*", "times": "7/4", "rev-vdW-DF2": [0.37, 0.75, 5.0, 6.4, 7.4], "r²SCAN+rVV10": [0.51, 0.86, 3.8, 5.5, 6.6], "optB88-vdW": [0.31, 0.75, 5.0, 6.4, 7.4], "RPBE": [0.34, 0.74, 5.1, 6.5, 7.5], "bonds_at_the_saddle": "C–H 1.38 Å", "log10_prefactor": 13.0}, {"step": "CH2CH* + H* → C2H4*", "times": "7/4", "rev-vdW-DF2": [0.19, 0.45, 8.2, 9.1, 9.7], "r²SCAN+rVV10": [0.29, 0.55, 7.1, 8.2, 8.9], "optB88-vdW": [0.14, 0.45, 8.2, 9.1, 9.7], "RPBE": [0.13, 0.44, 8.3, 9.2, 9.8], "bonds_at_the_saddle": "C–H 1.58 Å", "log10_prefactor": 13.0}, {"step": "C2H4* → C2H4(g)", "times": "7/4", "rev-vdW-DF2": [1.37, 1.37, 2.3, 4.8, 6.5], "r²SCAN+rVV10": [1.56, 1.56, 0.3, 3.1, 5.1], "optB88-vdW": [1.26, 1.26, 3.5, 5.8, 7.3], "RPBE": [0.63, 0.63, 10.2, 11.3, 12.0], "log10_prefactor": 16.8}, {"step": "C* + H* → CH*", "times": "9/2", "rev-vdW-DF2": [0.02, 0.97, 2.9, 4.8, 6.0], "r²SCAN+rVV10": [0.11, 1.08, 1.9, 3.9, 5.3], "optB88-vdW": [-0.02, 0.98, 2.9, 4.7, 6.0], "RPBE": [-0.03, 0.98, 2.9, 4.7, 6.0], "bonds_at_the_saddle": "C–H 1.61 Å", "log10_prefactor": 13.3}, {"step": "CH* + H* → CH2*", "times": "11/2", "rev-vdW-DF2": [0.67, 0.87, 3.7, 5.4, 6.5], "r²SCAN+rVV10": [0.82, 0.99, 2.4, 4.3, 5.6], "optB88-vdW": [0.6, 0.87, 3.8, 5.4, 6.6], "RPBE": [0.61, 0.85, 3.9, 5.6, 6.7], "bonds_at_the_saddle": "C–H 1.40 Å", "log10_prefactor": 13.1}, {"step": "CH2* + H* → CH3*", "times": "11/2", "rev-vdW-DF2": [0.27, 0.57, 6.8, 8.0, 8.7], "r²SCAN+rVV10": [0.37, 0.68, 5.6, 7.0, 7.9], "optB88-vdW": [0.24, 0.57, 6.8, 8.0, 8.7], "RPBE": [0.24, 0.55, 7.0, 8.1, 8.9], "bonds_at_the_saddle": "C–H 1.59 Å", "log10_prefactor": 13.0}, {"step": "CH3* + H* → CH4*", "times": "11/2", "rev-vdW-DF2": [0.2, 0.79, 5.4, 7.0, 8.2], "r²SCAN+rVV10": [0.37, 0.97, 3.5, 5.5, 6.8], "optB88-vdW": [0.04, 0.73, 6.1, 7.6, 8.7], "RPBE": [-0.13, 0.62, 7.3, 8.6, 9.5], "bonds_at_the_saddle": "C–H 1.55 Å", "log10_prefactor": 14.0}, {"step": "CH4* → CH4(g)", "times": "11/2", "rev-vdW-DF2": [0.2, 0.2, 11.3, 11.5, 11.6], "r²SCAN+rVV10": [0.25, 0.25, 10.7, 11.0, 11.2], "optB88-vdW": [0.22, 0.22, 11.0, 11.3, 11.4], "RPBE": [-0.13, 0.0, 13.0, 13.1, 13.1], "log10_prefactor": 13.2}]}]}, "competing_reactions": {"fastest_steps_of_each_reactant_and_ligand": {"Ru(acac)2(CO)2*": [{"step": "Ru(acac)2(CO)2* → Ru(CH3C(O)CHC(CH2)O)(acac)(CO)2* + H*", "values": "as above"}, {"step": "Ru(acac)2(CO)2* → Ru(acac)2(CO)* + CO*", "rev-vdW-DF2": [-1.42, 0.45, 8.2, 9.2, 9.9], "r²SCAN+rVV10": [-1.41, 0.51, 7.6, 8.7, 9.5], "optB88-vdW": [-1.36, 0.38, 9.0, 9.9, 10.5], "RPBE": [-1.05, 0.1, 11.9, 12.3, 12.5], "bonds_at_the_saddle": "Ru–C 2.77 Å", "log10_prefactor": 13.2}, {"step": "Ru(acac)2(CO)2* → Ru(acac)(CO)2* + acac*", "note": "Its top is the highest of several saddles.", "rev-vdW-DF2": [-1.62, 0.67, 6.0, 7.3, 8.2], "r²SCAN+rVV10": [-1.44, 0.8, 4.6, 6.2, 7.2], "optB88-vdW": [-1.52, 0.73, 5.3, 6.7, 7.7], "RPBE": [-1.4, 0.59, 6.9, 8.0, 8.8], "bonds_at_the_saddle": "Ru–O 2.59 Å", "log10_prefactor": 13.2}, {"step": "Ru(acac)2(CO)2* → Ru(acac)2(CO)2(g)", "rev-vdW-DF2": [3.11, 3.11, -11.7, -5.8, -1.6], "r²SCAN+rVV10": [3.69, 3.69, -17.9, -10.9, -6.0], "optB88-vdW": [3.01, 3.01, -10.6, -4.9, -0.9], "RPBE": [-0.2, 0.0, 13.0, 13.1, 13.1], "log10_prefactor": 21.6}], "Al(N(CH3)2)3*": [{"step": "Al(N(CH3)2)3* → Al(N(CH3)2)2* + N(CH3)2*", "values": "as above"}, {"step": "Al(N(CH3)2)3* → Al(N(CH3)2)3(g)", "rev-vdW-DF2": [2.96, 2.96, -11.1, -5.6, -1.8], "r²SCAN+rVV10": [3.32, 3.32, -14.9, -8.8, -4.5], "optB88-vdW": [2.93, 2.93, -10.8, -5.4, -1.6], "RPBE": [0.65, 0.65, 13.0, 13.1, 13.1], "log10_prefactor": 20.4}], "H2*": [{"step": "H2* → 2 H*", "rev-vdW-DF2": [-0.52, 0.02, 13.0, 13.1, 13.1], "r²SCAN+rVV10": [-0.66, 0.01, 13.0, 13.1, 13.1], "optB88-vdW": [-0.5, 0.03, 13.0, 13.1, 13.1], "RPBE": [-0.49, 0.02, 13.0, 13.1, 13.1], "bonds_at_the_saddle": "H–H 1.18 Å", "log10_prefactor": 13.2}, {"step": "H2* → H2(g)", "values": "as above"}], "acac*": [{"step": "acac* → CH3C(O)CHC(CH2)O* + H*", "rev-vdW-DF2": [-0.18, 0.48, 8.9, 9.6, 10.1], "r²SCAN+rVV10": [-0.32, 0.3, 10.8, 11.2, 11.4], "optB88-vdW": [-0.11, 0.57, 7.9, 8.8, 9.4], "RPBE": [-0.02, 0.64, 7.1, 8.1, 8.8], "bonds_at_the_saddle": "C–H 1.52 Å", "log10_prefactor": 13.8}, {"step": "acac* → CH3CCHC(CH3)O* + O*", "rev-vdW-DF2": [-0.51, 0.51, 8.3, 9.1, 9.8], "r²SCAN+rVV10": [-0.71, 0.58, 7.5, 8.5, 9.2], "optB88-vdW": [-0.53, 0.45, 8.9, 9.6, 10.2], "RPBE": [-0.45, 0.55, 7.8, 8.8, 9.5], "bonds_at_the_saddle": "C–O 1.94 Å", "log10_prefactor": 13.6}, {"step": "acac* → CH3C(CH)O* + CH3CO*", "rev-vdW-DF2": [-0.35, 0.74, 6.1, 7.4, 8.3], "r²SCAN+rVV10": [-0.51, 0.77, 5.7, 7.1, 8.1], "optB88-vdW": [-0.3, 0.77, 5.8, 7.1, 8.1], "RPBE": [-0.47, 0.64, 7.1, 8.3, 9.1], "bonds_at_the_saddle": "C–C 1.81 Å", "log10_prefactor": 13.9}], "CO*": [{"step": "CO* → C* + O*", "rev-vdW-DF2": [-0.01, 1.72, -5.9, -2.8, -0.6], "r²SCAN+rVV10": [-0.24, 1.76, -6.2, -3.1, -0.8], "optB88-vdW": [0.01, 1.74, -6.1, -3.0, -0.8], "RPBE": [0.45, 2.13, -10.2, -6.3, -3.6], "bonds_at_the_saddle": "C–O 1.71 Å", "log10_prefactor": 12.4}, {"step": "CO* → CO(g)", "values": "as above"}], "N(CH3)2*": [{"step": "N(CH3)2* → CH3NCH2* + H*", "values": "as above"}]}, "the_precursor_alone": {"about": "One dose and purge of the precursor on the clean face at 400 °C, in rev-vdW-DF2's simulation.", "gases_given_off_less_taken_up_per_nm2": {"H2(g)": 15, "CO(g)": 13, "Ru(acac)2(CO)2(g)": -2.2, "CO2(g)": 0.11}, "left_on_each_nm2": {"CCCC*": 2.9, "C*": 1.2, "Al*": 0.15, "CCC*": 0.11}, "one_of_its_routes": "Ru(acac)2(CO)2(g) → Ru(s) + 3/2 CCCC* + 6 CO(g) + 7 H2(g)", "steps": [{"step": "Ru(acac)2(CO)2(g) → Ru(acac)2(CO)2*", "values": "as above"}, {"step": "Ru(acac)2(CO)2* → Ru(CH3C(O)CHC(CH2)O)(acac)(CO)2* + H*", "values": "as above"}, {"step": "Ru(CH3C(O)CHC(CH2)O)(acac)(CO)2* → Ru(acac)(CO)2* + CH3C(O)CHC(CH2)O*", "values": "as above"}, {"step": "Ru(acac)(CO)2* → Ru(acac)(CO)* + CO*", "values": "as above"}, {"step": "Ru(acac)(CO)* → Ru(acac)* + CO*", "values": "as above"}, {"step": "Ru(acac)* → Ru(CH3C(O)CHC(CH2)O)* + H*", "values": "as above"}, {"step": "Ru(CH3C(O)CHC(CH2)O)* → Ru* + CH3C(O)CHC(CH2)O*", "values": "as above"}, {"step": "CH3C(O)CHC(CH2)O* → CH2C(O)CHC(CH2)O* + H*", "times": "2", "values": "as above"}, {"step": "CH2C(O)CHC(CH2)O* → CH2C(O)CHC(CH)O* + H*", "times": "2", "values": "as above"}, {"step": "CH2C(O)CHC(CH)O* → CH2CCHC(CH)O* + O*", "times": "2", "values": "as above"}, {"step": "CH2CCHC(CH)O* → CH2CCHCO* + CH*", "times": "2", "values": "as above"}, {"step": "CH2CCHCO* → CHCCHCO* + H*", "times": "2", "values": "as above"}, {"step": "CHCCHCO* → CHCCH* + CO*", "times": "2", "values": "as above"}, {"step": "CHCCH* → CHCC* + H*", "times": "2", "values": "as above"}, {"step": "CHCC* → CCC* + H*", "times": "2", "values": "as above"}, {"step": "CCC* → C2* + C*", "times": "1/2", "values": "as above"}, {"step": "C2* → 2 C*", "times": "1/2", "values": "as above"}, {"step": "CH* → C* + H*", "times": "2", "values": "as above"}, {"step": "CCC* + C* → CCCC*", "times": "3/2", "values": "as above"}, {"step": "C* + O* → CO*", "times": "2", "values": "as above"}, {"step": "CO* → CO(g)", "times": "6", "values": "as above"}, {"step": "2 H* → H2*, with no saddle by assumption", "times": "7", "values": "as above"}, {"step": "H2* → H2(g)", "times": "7", "values": "as above"}, {"step": "Ru* → Ru(s)", "values": "as above"}]}, "by_thermodynamics": {"about": "Each reactant's most favourable overall reaction by itself or with the film, whatever its rate, among the calculated solids and this network's gases, by rev-vdW-DF2's free energy at 300 °C.", "Ru(acac)2(CO)2": {"reaction": "4 RuAl(s) + Ru(acac)2(CO)2(g) → 2 Al2O3(s) + 5 Ru(s) + 17/2 C(s) + 7/2 CH4(g)", "electronic energy, and free energy at 200, 300 and 400 °C with each gas at 1 bar, in eV": {"rev-vdW-DF2": [-18.55, -19.09, -19.15, -19.19], "r²SCAN+rVV10": [-19.54, -20.08, -20.14, -20.18], "optB88-vdW": [-19.44, -19.98, -20.04, -20.08], "RPBE": [-13.99, -14.53, -14.59, -14.63]}, "agreement": "The functionals agree on the sign at 300 °C, where they differ by up to 5.55 eV, or 30% of its mean size."}, "Al(N(CH3)2)3": {"reaction": "4 RuAl(s) + [Al(N(CH3)2)3]2(g) → 6 AlN(s) + 4 Ru(s) + 3 C(s) + 9 CH4(g)", "electronic energy, and free energy at 200, 300 and 400 °C with each gas at 1 bar, in eV": {"rev-vdW-DF2": [-13.65, -18.98, -19.92, -20.84], "r²SCAN+rVV10": [-14.42, -19.75, -20.69, -21.61], "optB88-vdW": [-14.43, -19.76, -20.7, -21.62], "RPBE": [-12.83, -18.16, -19.1, -20.02]}, "agreement": "The functionals agree on the sign at 300 °C, where they differ by up to 1.60 eV, or 8% of its mean size."}, "H2": "none"}, "decomposition_in_the_gas": {"method": "Single points in Gaussian bases in our DFT code, on PBE0-D3(BJ) structures, for the single steps that a search with the learned potential OrbMol-v2 found likeliest. Saddles have transition-state theory's rates, and bonds that break without one a ceiling, from rejoining at every collision. The rates are for 10 Pa of the vapour in 100 Pa of N2, and are forward ones alone, so less is lost where the products rejoin. Surfaces, chains and routes of several steps aren't counted, and can be far faster. Against 5 measured rates of silanes' and aluminium alkyls' eliminations at high pressure, the rates were off by a mean factor of 18.1 in ωB97M-V, 19.8 in PBE0-D3(BJ) and 86.0 in r²SCAN-D4. As free-energy barriers, in ωB97M-V, 8 differences between them of over 0.2 eV (0.68 on average) were 29% off, and 100% had the right sign. So ωB97M-V missed our pass mark (tenfold, with differences under 50% off and 85% right in sign). No transition metal's rate was checked, nor the slowing at low pressure. These rates aren't in the simulation.", "Ru(acac)2(CO)2": {"fastest_at_400_°C": "Ru(acac)2(CO)2 → Ru(acac)2(CO) + CO", "log10 of a ceiling on the calculated channels' forward rate per second at 200, 300 and 400 °C": {"ωB97M-V": [0.8, 3.8, 5.8], "PBE0-D3(BJ)": [-1.2, 2.2, 4.5], "r²SCAN-D4": [-3.8, 0.0, 2.6], "ωB97M(2)": [-1.1, 2.2, 4.6], "CCSD(T)": [-0.4, 2.8, 5.1]}}, "Al(N(CH3)2)3": {"fastest_at_400_°C": "Al(N(CH3)2)3 → AlH(N(CH3)2)2 + CH3NCH2", "doubts": ["These are the rates of the route through single Al(N(CH3)2)3 alone, and neither the vapour's rate nor a ceiling on it: at 300 °C it's mostly oligomers, which may decompose far faster by themselves.", "Some of these results are doubtful; see the notes after them."], "log10 of the calculated channels' forward rate per second at 200, 300 and 400 °C": {"ωB97M-V": [-10.5, -5.0, -1.2], "PBE0-D3(BJ)": [-9.6, -4.3, -0.5], "r²SCAN-D4": [-8.3, -3.2, 0.4], "ωB97M(2)": [-10.5, -5.0, -1.2], "CCSD(T)": [-10.8, -5.3, -1.4]}, "notes_on_the_results": {"doubts": ["The splitting of Al2(N(CH3)2)6 isn't counted as decomposition. In ωB97M-V, under 0.1% of the formula units in 10 Pa are single Al(N(CH3)2)3 at 100 °C, and 16.8% at 400 °C. The total lacks their reactions with each other, and the oligomers' own channels."]}}, "H2": {"fastest_at_400_°C": "H2 → 2 H", "log10 of a ceiling on the calculated channels' forward rate per second at 200, 300 and 400 °C": {"ωB97M-V": [-39.8, -31.6, -25.8], "PBE0-D3(BJ)": [-38.0, -30.1, -24.5], "r²SCAN-D4": [-39.4, -31.3, -25.6], "ωB97M(2)": [-39.8, -31.6, -25.8], "CCSD(T)": [-40.2, -31.9, -26.1]}}}}, "simulated_growth": {"about": "Simulated every 25 °C. Growth is the metal's atoms a nm² in the last cycle, and counts from 0.15. It's unlimited, as in chemical vapour deposition, if it's over 30 or if a dose of the precursor by itself still deposits over a quarter as much after 200 to 1,900 s of it, on the shared steps, which lack any traps or routes that this cycle's add. That deposit may then still be changing, by tenfold or more. What one reactant deposits otherwise is named at about that share, and etching is a net loss of the metal. Such rates assume an endless supply of gas. Self-limited growth needn't be saturated, since the cycle may clear the residues that stop a reactant by itself. A window is where growth is self-limited, the metal's share of the deposit is within 9 at.% of the film's, the precursor doesn't go on depositing with its residues, and no foreign solid is named. One is named only if it's favoured at the end of every dose (in unlimited growth, of the precursor's), among the elements and the incomplete set of compounds, nearly all binary, that were calculated. The face also has to hold over one atom a nm² of each of its foreign elements, even if only in whole ligands, so a solid may be favoured within a window too. Of several, the one that gains most for each of its atoms is named, though another may be more stable. Where the cycles swing, and no solid passes that test in all of them, one that passes it in over half of them is named. Wherever growth passed those tests as self-limited, up to five cycles were also run with the precursor's dose 100 times as long, and likewise with that of any co-reactant with Al or Zn. The precursor's part of a deposit is its metal, and that co-reactant's is all the rest. Unless that part was then under 4.5 atoms a nm², or under 7.5 times the usual growth, whole runs followed with the dose 10 and 100 times as long, and one that swings gives its mean. A rise from one length to the next is steep if each usual dose's length adds over 0.15 atoms a nm², and over a quarter of the usual growth. Growth doesn't count as self-limited where that part passes 45 atoms a nm² (80 for the precursor on a metal, with a co-reactant of Si or B, or with one of Al or Zn where the precursor alone deposits under 0.15) with or after a steep rise, even if it then levels off. Where the hundredfold dose gave under 45, but over 13.5 and over 22.5 times the usual growth, a dose 1,000 times as long was run too, which counts only if its own rise is steep. All those runs start from the clean face, which a longer dose can poison sooner, so a rise can be missed. The amounts are given up to 400 °C, and not for the further runs. All four functionals put every checked deposition from a halide, a carbonyl or RuO4 too far uphill, by about half of its enthalpy's mean size, so a lack of growth, or etching, may be false even where they agree.", "doubt": "The precursor's carbon has no sink in the model's main runs, so any that stays shuts the face, and limits the growth by assumption. A lack of deposition by the precursor alone, or a window's upper end, is therefore no sign that it's stable. In the other limit, if its carbon can also become graphite with no barrier, which may be too easy, the precursor alone first goes on depositing at 450 °C in rev-vdW-DF2. Only bare C atoms and chains become graphite, so any other fragments can jam the face, and delay that by over 100 K. In rev-vdW-DF2 at 375 °C a dose converts or removes nearly all of the main solid in the one layer within reach, so with a deeper reach it might go on. Whether rev-vdW-DF2 has a window rests on which adsorbates are assumed to crowd each other.", "rev-vdW-DF2": {"outcomes": {"50 to 150 °C": "no growth of RuAl, with solid Al2O3 favoured", "175 to 250 °C": "no growth of RuAl, with solid AlN favoured", "275 °C": "self-limited growth, off the film's composition, with solid Al4C3 favoured", "300 °C": "self-limited growth, off the film's composition, with solid Al2O3 favoured", "325 to 350 °C": "self-limited growth, with solid AlN favoured", "375 °C": "self-limited growth, with solid AlN favoured; a dose converts or removes nearly all of the main solid within reach, so the amounts may depend on that assumed depth", "400 °C": "self-limited growth, with solid AlN favoured", "425 to 450 °C": "self-limited growth, off the film's composition", "475 °C": "self-limited growth", "500 °C": "self-limited growth; a dose converts or removes nearly all of the main solid within reach, so the amounts may depend on that assumed depth", "525 °C": "self-limited growth, off the film's composition; a dose converts or removes nearly all of the main solid within reach, so the amounts may depend on that assumed depth", "550 to 575 °C": "self-limited growth, off the film's composition", "600 °C": "self-limited growth, off the film's composition; a dose converts or removes nearly all of the main solid within reach, so the amounts may depend on that assumed depth", "625 to 650 °C": "self-limited growth, off the film's composition"}, "°C": [100, 150, 200, 250, 300, 350, 400], "Ru in a cycle": [0, 0, 0, 0.01, 1.2, 1.8, 2.2], "Al in a cycle": [0.029, 0.047, 0, 0.057, 1.9, 2.0, 2.5], "Ru from the precursor alone, with no sink for its carbon": [0, 0, 0.0056, 0, 0.0059, 0.012, 0], "Ru from the precursor alone, if its residues can form solids, and its carbon graphite, with no barrier": [0, 0, 0.018, 0, 0, 0, 0], "still_changing_in_the_last_cycle": "125 °C", "C left in broken ligands by its first dose": [10, 8.5, 7.5, 7.8, 12, 10, 13], "at_250_°C_where_the_cycles_give_no_growth": {"left_on_each_nm2": {"Al*": 7.9, "N*": 4.5, "CCCC*": 3.8, "O*": 0.37}, "most_limiting_step": "None was confirmed. Making CH3CHCH2* → CH3CHCH2(g) ten times faster both ways raises the growth a few cycles later from 0.01 to 0.031, the most of 39 tried that pile up no residue, but that gain fades. Over the last 20 of 200 more cycles the mean growth is 6.3e-08 with that haste, and 3.7e-08 without. No other step was followed so long."}}, "r²SCAN+rVV10": {"outcomes": {"50 to 175 °C": "no growth of RuAl, with solid Al2O3 favoured", "200 to 275 °C": "no growth of RuAl, with solid AlN favoured", "300 °C": "no growth of RuAl, with solid Al4C3 favoured", "325 °C": "self-limited growth, off the film's composition, with solid Al2O3 favoured", "350 to 450 °C": "self-limited growth, with solid AlN favoured", "475 to 500 °C": "self-limited growth, off the film's composition, with solid AlN favoured", "525 °C": "self-limited growth, off the film's composition", "550 °C": "self-limited growth", "575 °C": "self-limited growth; a dose converts or removes nearly all of the main solid within reach, so the amounts may depend on that assumed depth", "600 to 625 °C": "self-limited growth, off the film's composition", "650 °C": "self-limited growth, off the film's composition; a dose converts or removes nearly all of the main solid within reach, so the amounts may depend on that assumed depth"}, "°C": [100, 150, 200, 250, 300, 350, 400], "Ru in a cycle": [0, 0, 0, 0, 0, 1.7, 1.8], "Al in a cycle": [0, 0, 0, 0, 0.29, 1.7, 1.8], "Ru from the precursor alone, with no sink for its carbon": [0, 0, 0, 0, 0, 0, 0], "Ru from the precursor alone, if its residues can form solids, and its carbon graphite, with no barrier": [0, 0, 0, 0.018, 0, 0, 0], "still_changing_in_the_last_cycle": "275 to 300 °C", "C left in broken ligands by its first dose": [11, 9.8, 7.7, 7.1, 9.8, 12, 11], "at_300_°C_where_the_cycles_give_no_growth": {"left_on_each_nm2": {"Al*": 14, "AlH*": 4.9, "CCCHCC*": 2.1, "CCCC*": 1.4}, "most_limiting_step": "CCCC* → CCC* + C*, in the dose and purge of H2. Its barrier on the bare face is 1.29 eV. Made ten times faster both ways, it raises the growth a few cycles later from 4.7e-06 to 0.32, the most of 69 tried that pile up no residue. Over the last 20 of 200 more cycles the mean growth is 0.44 with that haste, and 2e-08 without."}}, "optB88-vdW": {"outcomes": {"50 to 150 °C": "no growth of RuAl, with solid Al2O3 favoured", "175 to 250 °C": "no growth of RuAl, with solid AlN favoured", "275 °C": "self-limited growth, off the film's composition, with solid Al4C3 favoured", "300 °C": "self-limited growth, with solid Al2O3 favoured", "325 °C": "self-limited growth, with solid AlN favoured; a dose converts or removes nearly all of the main solid within reach, so the amounts may depend on that assumed depth", "350 °C": "self-limited growth, off the film's composition, with solid AlN favoured", "375 °C": "self-limited growth, off the film's composition, with solid C favoured; a dose converts or removes nearly all of the main solid within reach, so the amounts may depend on that assumed depth", "400 °C": "self-limited growth, off the film's composition; a dose converts or removes nearly all of the main solid within reach, so the amounts may depend on that assumed depth", "425 to 475 °C": "self-limited growth, with solid C favoured", "500 °C": "self-limited growth, off the film's composition, with solid C favoured; a dose converts or removes nearly all of the main solid within reach, so the amounts may depend on that assumed depth", "525 to 550 °C": "self-limited growth, off the film's composition, with solid C favoured", "575 °C": "self-limited growth, off the film's composition, with solid C favoured; a dose converts or removes nearly all of the main solid within reach, so the amounts may depend on that assumed depth", "600 to 650 °C": "self-limited growth, off the film's composition, with solid C favoured"}, "°C": [100, 150, 200, 250, 300, 350, 400], "Ru in a cycle": [0, 0.0053, 0, 0.057, 1.4, 1.8, 2.1], "Al in a cycle": [0.016, 0.048, 0, 0.17, 1.9, 3.0, 3.2], "Ru from the precursor alone, with no sink for its carbon": [0, 0, 0, 0, 0, 0, 0], "Ru from the precursor alone, if its residues can form solids, and its carbon graphite, with no barrier": [0, 0, 0.018, 0, 0, 0, 0], "still_changing_in_the_last_cycle": "100, 150 and 250 °C", "C left in broken ligands by its first dose": [9.7, 8.3, 8.0, 9.1, 12, 10, 12], "at_250_°C_where_the_cycles_give_no_growth": {"left_on_each_nm2": {"Al*": 7.9, "N*": 4.5, "CCCC*": 2.7, "CCCHCC*": 0.83}, "most_limiting_step": "CCCC* → CCC* + C*, in the dose and purge of H2. Its barrier on the bare face is 1.31 eV. Made ten times faster both ways, it raises the growth a few cycles later from 0.021 to 0.16, the most of 50 tried that pile up no residue. Over the last 20 of 200 more cycles the mean growth is 0.27 with that haste, and 0.034 without."}}, "RPBE": {"outcomes": {"50 to 325 °C": "no growth of RuAl, with solid AlN favoured", "350 to 475 °C": "no growth of RuAl, with solid Al4C3 favoured", "500 to 650 °C": "no growth of RuAl"}, "°C": [100, 150, 200, 250, 300, 350, 400], "Ru in a cycle": [0, 0, 0, 0, 0, 0, 0], "Al in a cycle": [0, 0, 0, 0.0064, 0.067, 0.54, 0.9], "Ru from the precursor alone, with no sink for its carbon": [0, 0, 0, 0, 0, 0, 0], "Ru from the precursor alone, if its residues can form solids, and its carbon graphite, with no barrier": [0, 0, 0, 0, 0, 0, 0], "still_changing_in_the_last_cycle": "225 to 250, 325 and 450 to 650 °C", "C left in broken ligands by its first dose": [0, 0, 0, 0, 0, 0, 0], "at_400_°C_where_the_cycles_give_no_growth": {"left_on_each_nm2": {"Al*": 14, "C*": 3.7, "AlH*": 0.28}, "most_limiting_step": "Ru(acac)2(CO)2* → Ru(CH3C(O)CHC(CH2)O)(acac)(CO)2* + H*, in the dose and purge of Ru(acac)2(CO)2. Its barrier on the bare face is 0.11 eV. Made ten times faster both ways, it raises the growth a few cycles later from 1.7e-06 to 3.5e-06, the most of 79 tried that pile up no residue. Over the last 20 of 200 more cycles the mean growth is 3.5e-06 with that haste, and 1.7e-06 without."}}, "rev-vdW-DF2, if every adsorbate crowds every other": {"50 to 225 °C": "no growth of RuAl, with solid Al2O3 favoured", "250 to 275 °C": "no growth of RuAl, with solid C favoured", "300 °C": "self-limited growth, with solid C favoured", "325 to 375 °C": "self-limited growth", "400 °C": "self-limited growth, off the film's composition", "425 to 450 °C": "self-limited growth, off the film's composition, with solid C favoured", "475 to 625 °C": "self-limited growth, off the film's composition", "650 °C": "self-limited growth"}}, "one_simulated_cycle": {"about": "Cycle 95 of rev-vdW-DF2's simulation at 350 °C, on each nm². Only the largest amounts are given.", "doses": [{"dose": "Ru(acac)2(CO)2", "gases_given_off_less_taken_up": {"H2(g)": 13, "CO(g)": 11, "Ru(acac)2(CO)2(g)": -1.8, "CO2(g)": 0.077}, "left_after_its_purge": {"Al*": 6.8, "N*": 3.2, "CCCC*": 2.7, "C*": 1.3, "CCC*": 0.082}, "change_in_solids": {"RuAl(s)": 3.1, "Ru2Al3(s)": -0.6, "RuAl2(s)": -0.12}}, {"dose": "Al(N(CH3)2)3", "gases_given_off_less_taken_up": {"H2(g)": 11, "HCN(g)": 4.6, "[Al(N(CH3)2)3]2(g)": -0.95, "CH3NCH2(g)": 0.48, "HN(CH3)2(g)": 0.14, "Al(N(CH3)2)3(g)": -0.13, "CO(g)": 0.026}, "left_after_its_purge": {"Al*": 7.9, "CCCC*": 3.9, "N*": 3.2, "Al(N(CH3)2)*": 0.88, "CCCHCC*": 0.28}, "change_in_solids": {"RuAl(s)": -0.094, "Ru2Al3(s)": 0.04}}, {"dose": "H2", "gases_given_off_less_taken_up": {"H2(g)": -22, "CH4(g)": 8.5, "C2H4(g)": 2.3, "CH3CHCH2(g)": 1.1, "HCN(g)": 0.81, "HN(CH3)2(g)": 0.032}, "left_after_its_purge": {"Al*": 7.9, "N*": 3.2, "C*": 1.6}, "change_in_solids": {"RuAl(s)": -1.6, "Ru2Al3(s)": 0.73, "RuAl2(s)": 0.14}}]}, "simulated_window_up_to_400_°C": {"rev-vdW-DF2": "none", "r²SCAN+rVV10": "none", "optB88-vdW": "none", "RPBE": "none", "agreement": "No functional has one.", "rev-vdW-DF2, if every adsorbate crowds every other": "325 to 375 °C", "self-limited growth, without the window's other conditions": {"rev-vdW-DF2": "275 to 400 °C", "r²SCAN+rVV10": "325 to 400 °C", "optB88-vdW": "275 to 400 °C", "RPBE": "none"}}}